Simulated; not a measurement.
{"formula": "InPO4", "space_group": "Cmcm", "property": "point defect", "of": {"defect": "Mg on In's site"}, "method": {"name": "DD-RSH-CAM supercell at one k-point, with the atoms held where r²SCAN left them after a search in PBEsol, and corrected for its size", "program": "VASP 6.6.1, with our DFT code for the band gap and the permittivities, and pydefect 0.10.1 for the correction", "known_error": "Four deep acceptors' levels were 0.4 to 1.2 eV deeper than measured."}, "notes": ["Charges from +1 to −1 were calculated, in a supercell of 96 atoms whose images lie 10.7 Å apart. There, at one mean-value k-point, away from Γ, VASP relaxed nine defect structures with PBEsol, and then, with r²SCAN, the best at each charge that the defect held. A relaxation stops, often at its first step in the second functional, once it is predicted to gain under 4 meV more in the first or 8 meV in the second, and that gain is counted. One that runs out of steps may have up to 50 meV left. The size correction (after Kumagai and Oba) uses a static permittivity of 6.1 to 11.8 by axis.", "VASP then ran DD-RSH-CAM on four of the defect's structures and on the perfect cell, with the atoms held. Those are the states that were stable in r²SCAN or might become so, and the hybrid hasn't tested any other charge. The valence-band top is the perfect cell's highest level, moved by r²SCAN's step from its k-point to the true top, and the gap of 6.6 eV is DD-RSH-CAM's by our DFT code. DD-RSH-CAM's share of exact exchange falls from 100% at short range to 33% at long range, which is the inverse of the crystal's electronic permittivity, and is half way between at 0.3 Å.", "This Mg has no valence electron left to give once the defect's charge is −1, so at +1 the further holes are on the host's atoms. Only the nearest neighbours are listed, so longer bonds may be left out.", "The remaining notes are on the crystal's structure and ground state.", "The gap in r²SCAN is typically 20 to 30% too narrow, by our tests."], "caution": "Some of these results are doubtful; see the notes after them.", "structure": {"cell": {"a": 5.334, "b": 8.029, "c": 6.813}, "sites": [["In", "4a", 0, 0, 0], ["P", "4c", 0, 0.3528, 0.25], ["O", "8f", 0, 0.2537, 0.0609], ["O", "8g", 0.239, 0.4666, 0.25]], "relaxed_in": "r²SCAN", "starting_structure": "a measured one from the Crystallography Open Database"}, "values": {"host_band_gap_eV": 6.62, "stable_charges": [1, 0, -1], "further_charges_may_be_stable": true, "transition_levels": [{"charges": "+1/0", "above_valence_band_eV": 1.07, "below_conduction_band_eV": 5.55}, {"charges": "0/-1", "above_valence_band_eV": 2.24, "below_conduction_band_eV": 4.38}]}, "ground_state": {"method": "r²SCAN", "program": "our DFT code", "energy_above_hull_meV_per_atom": 0, "magnetic_order": "none"}, "notes_on_the_results": {"notes": ["As the Fermi level rises through the gap, the defect's charge goes from +1 to 0, then −1. (+1/0) lies 1.07 eV above the valence-band top and 5.55 eV below the conduction-band bottom. (0/−1) lies 2.24 eV above the valence-band top and 4.38 eV below the conduction-band bottom.", "Counting from the valence-band top, the study from r²SCAN's energies, in HSE06's gap of 4.5 eV, has (0/−1) at 1.54 eV. That puts (0/−1) 2.92 eV below HSE06's conduction-band bottom. That study's energy at a charge of 0 isn't plain r²SCAN's, whose self-interaction tends to spread a carrier. The trapped hole's energy is taken from its orbital, as calculated in the same structure without that carrier.", "At a charge of −1, it has 6 O at 2.00 to 2.19 Å, where In had 6 O at 2.08 to 2.22 Å. At a charge of 0, with one unpaired electron and 81% of the atoms' spin on one O, it has 6 O at 1.94 to 2.18 Å, where In had 6 O at 2.08 to 2.22 Å. At a charge of +1, it has 5 O at 1.91 to 2.18 Å, where In had 6 O at 2.08 to 2.22 Å (of which 1 O is now 2.37 Å away), and lies 0.3 Å off the site, and two O have formed a bond of 1.55 Å.", "At a charge of +1, DD-RSH-CAM leaves a force of 2.2 eV/Å, net of any in the perfect cell, on an atom, so that state might gain up to some tenths of an eV by relaxing. With self-interaction taken out, the study in r²SCAN traps a hole 1.54 eV from the valence-band top, at a charge of 0. Methods can differ by half an eV or more on such a carrier, even on one structure.", "No starting structure put a second hole into the first one's distortion, so a state with two may lie lower than any here, which would deepen its level or add one.", "In the study in r²SCAN, the last hole at a charge of +1 is bound hardly more deeply, if at all, than one that traps itself in the perfect crystal, which gains 0.65 eV with its self-interaction avoided. So it may belong or pass to the host, and that charge may not be stable. In our tests on nine oxides of Zn, Cd or main-group metals, DD-RSH-CAM's gap was always wider than the measured one, by 0.7 eV on average. So this gap may be too wide, and levels may lie nearer one edge or both than is given."]}, "run_times": {"this_property": ["Our DFT code, r²SCAN DFPT permittivity and Born charges with their ground state (12 atoms, 60 k-points, further k-points of its own for the field's response): 13 s on 16 vCPUs (AMD EPYC).", "Our DFT code, RPA@r²SCAN dielectric matrix at one q-point with its ground state (12 atoms, 4 k-points, 1,310 empty bands, 150 eV screening cutoff): 22 s on 16 vCPUs (AMD EPYC).", "Our DFT code, DD-RSH-CAM single point (12 atoms, 48 k-points): 19 s on 16 vCPUs (Intel Xeon).", "Our DFT code, DD-RSH-CAM's screened stand-in single point with band energies (12 atoms, 48 k-points, bands at 1 k-point): 28 s on 16 vCPUs (AMD EPYC).", "Our DFT code, r²SCAN single point (12 atoms, 60 k-points): 4 s on 4 vCPUs (AMD EPYC).", "Our DFT code, HSE06 single point with band energies (12 atoms, 48 k-points, bands at 1 k-point): 19 s on 16 vCPUs (AMD EPYC).", "Our DFT code, r²SCAN single point with band energies (12 atoms, 180 k-points, bands at 4 k-points): 6 s on 4 vCPUs (AMD EPYC).", "Our DFT code, r²SCAN DFPT Γ-point phonons, permittivity and Born charges with their ground state (12 atoms, 60 k-points, further k-points of its own for the field's response): 15 s on 16 vCPUs (AMD EPYC).", "pydefect, finite-size charge corrections, 18 runs: 2 to 5 s each on 4 vCPUs (AMD EPYC), summing to 50 s.", "Its runs, timed or not, include those on the perfect crystal, and the semilocal search for the defect's structures."]}}